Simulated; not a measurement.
{"formula": "Tm6Cu16Al7", "space_group": "Fm-3m", "property": "Bader charges", "method": {"name": "r²SCAN, with Bader's analysis of the density", "program": "our DFT code", "known_error": "In our tests on ten compounds of lanthanides with 4f in the core, our DFT code's charge on the lanthanide was 0.03 to 0.08 e higher than VASP's, and no other element's differed by more."}, "notes": ["Sites are numbered by element in the order of the structure's list, and are given only where an element's atoms differ by 0.05 e or more.", "A Bader charge is not an oxidation state: in a salt it's usually smaller, and in an alloy it also counts how the atoms share the space.", "Our own script averages the atoms' charges, and gives any maximum of the density on a bond between two like atoms of a non-metal or metalloid to those atoms.", "Electrons between the atoms, as in an electride, count as an atom's unless the density has a maximum there.", "The remaining notes are on the crystal's structure and ground state.", "Tm is calculated as trivalent, with its 4f electrons held in the core, so their moment and levels are left out. Its PAW file is pslibrary's, regenerated with an added f projector that was set by agreement with VASP."], "values": {"mean_charges_e": {"Tm": 1.44, "Cu": -1.02, "Al": 1.12}, "charges_of_unlike_sites_e": {"Cu1": -0.82, "Cu2": -1.22, "Al1": 1.34, "Al2": 1.08}, "mean_basin_volumes_Å3": {"Tm": 16.7, "Cu": 17.2, "Al": 10.0}, "electrons_outside_the_atoms_per_formula_unit": 0.15}, "structure": {"cell": {"a": 12.138}, "sites": [["Tm", "24e", 0.2878, 0, 0], ["Cu", "32f", 0.1218, 0.1218, 0.1218], ["Cu", "32f", 0.3269, 0.3269, 0.3269], ["Al", "4a", 0, 0, 0], ["Al", "24d", 0, 0.25, 0.25]], "relaxed_in": "r²SCAN", "starting_structure": "a calculated one from the Materials Project"}, "ground_state": {"method": "r²SCAN", "program": "our DFT code", "energy_above_hull_meV_per_atom": 0, "magnetic_order_without_4f_moments": "none"}, "notes_on_the_results": {"notes": ["The density has maxima away from the nuclei, whose 0.15 electrons per formula unit belong to no atom."]}, "run_times": {"this_property": ["Our DFT code, r²SCAN single point with Bader charges (29 atoms, 6×6×6 k-mesh): 35 s on 16 vCPUs (AMD EPYC)."]}}